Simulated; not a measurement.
{"formula": "RbCaFe2I8", "space_group": "P1", "property": "electric field gradients and quadrupole couplings", "method": {"name": "r²SCAN+U+rVV10 (U = 2.5 eV on Fe)", "program": "dft", "known_error": "In our tests on 74 crystals, none a known magnet or with a U, 83 quadrupole couplings lay typically 10% from the measured ones, but small ones can be far off, and in four salts with nearly degenerate d orbitals Fe's Mössbauer splittings were mostly 1.6 to 3 times too large."}, "notes": ["The gradients are for atoms at rest. Vzz is the tensor's principal value of largest size. A coupling is the size of eQVzz/h, for the isotope's tabulated quadrupole moment Q (Stone, IAEA, INDC(NDS)-0833, 2021). A site's number counts its element's sites in the structure's order.", "Spin–orbit coupling is left out, which can move the gradients at and beside I. In our tests it moved some heavy elements' by next to nothing, and Bi's in Bi₂Se₃ by over half.", "The gradients are those of the magnetic state, whose order, uneven filling of the orbitals or slight distortion can give a site a gradient or an asymmetry that the structure's symmetry forbids. Where it makes a site's atoms differ, the largest is given. An NQR line leaves out the hyperfine field of that order, which would split it.", "The remaining notes are on the crystal's structure and ground state.", "In our tests on five chlorides and bromides, the gap in r²SCAN with a U was up to 1.5 eV too narrow.", "With spin–orbit coupling a gap in r²SCAN+U+rVV10 is usually too narrow, so it needn't be nearer the real one than the gap without.", "r²SCAN+U+rVV10 can choose the wrong magnetic order, or give one to a crystal that really has none.", "With a U, an order of the d orbitals can distort a crystal far more than it really does."], "caution": "The crystal's structure or ground state is in some doubt; see the notes after the results.", "values": {"sites": {"Rb": {"Vzz_1e21_V_per_m2": 0.41, "asymmetry": 0.74, "isotope": "87Rb", "quadrupole_coupling_size_MHz": 1.33, "highest_NQR_line_MHz": 0.724}, "Ca": {"Vzz_1e21_V_per_m2": -0.21, "asymmetry": 0.68, "isotope": "43Ca", "quadrupole_coupling_size_MHz": 0.205, "highest_NQR_line_MHz": 0.042}, "Fe1": {"Vzz_1e21_V_per_m2": -2.74, "asymmetry": 0.07}, "Fe2": {"Vzz_1e21_V_per_m2": 18.7, "asymmetry": 0.04}, "I1": {"Vzz_1e21_V_per_m2": 22.0, "asymmetry": 0.2, "Vzz_axis": "at 13° to its shortest bond (to Fe)", "isotope": "127I", "quadrupole_coupling_size_MHz": 365, "highest_NQR_line_MHz": 109}, "I2": {"Vzz_1e21_V_per_m2": 29.3, "asymmetry": 0.03, "Vzz_axis": "along c (towards a neighbouring Fe)", "isotope": "127I", "quadrupole_coupling_size_MHz": 487, "highest_NQR_line_MHz": 146}, "I3": {"Vzz_1e21_V_per_m2": 22.1, "asymmetry": 0.31, "Vzz_axis": "at 13° to its shortest bond (to Fe)", "isotope": "127I", "quadrupole_coupling_size_MHz": 367, "highest_NQR_line_MHz": 108}, "I4": {"Vzz_1e21_V_per_m2": 32.5, "asymmetry": 0.24, "Vzz_axis": "towards a neighbouring Fe", "isotope": "127I", "quadrupole_coupling_size_MHz": 540, "highest_NQR_line_MHz": 160}, "I5": {"Vzz_1e21_V_per_m2": 21.6, "asymmetry": 0.06, "Vzz_axis": "along c (towards a neighbouring Fe)", "isotope": "127I", "quadrupole_coupling_size_MHz": 360, "highest_NQR_line_MHz": 108}, "I6": {"Vzz_1e21_V_per_m2": 32.0, "asymmetry": 0.29, "Vzz_axis": "towards a neighbouring Fe", "isotope": "127I", "quadrupole_coupling_size_MHz": 532, "highest_NQR_line_MHz": 157}, "I7": {"Vzz_1e21_V_per_m2": 22.1, "asymmetry": 0.38, "Vzz_axis": "towards a neighbouring Fe", "isotope": "127I", "quadrupole_coupling_size_MHz": 368, "highest_NQR_line_MHz": 107}, "I8": {"Vzz_1e21_V_per_m2": 32.3, "asymmetry": 0.26, "Vzz_axis": "towards a neighbouring Fe", "isotope": "127I", "quadrupole_coupling_size_MHz": 537, "highest_NQR_line_MHz": 159}}}, "structure": {"cell": {"a": 7.32, "b": 7.355, "c": 10.516, "alpha": 90.29, "beta": 90.39, "gamma": 119.6}, "sites": [["Rb", "1a", 0, 0, 0], ["Ca", "1a", 0.9852, 0.9823, 0.5415], ["Fe", "1a", 0.3146, 0.6458, 0.279], ["Fe", "1a", 0.6565, 0.3197, 0.7866], ["I", "1a", 0.007, 0.3343, 0.706], ["I", "1a", 0.3134, 0.6429, 0.0393], ["I", "1a", 0.3194, 0.968, 0.7068], ["I", "1a", 0.3236, 0.3161, 0.3535], ["I", "1a", 0.6441, 0.3012, 0.0339], ["I", "1a", 0.6436, 0.9847, 0.3547], ["I", "1a", 0.6454, 0.6583, 0.711], ["I", "1a", 0.9749, 0.6391, 0.3515]], "relaxed_in": "r²SCAN+U+rVV10 (U = 2.5 eV on Fe)", "starting_structure": "a calculated one from the Alexandria database"}, "ground_state": {"method": "r²SCAN+U+rVV10", "program": "dft", "energy_above_hull_meV_per_atom": 79, "magnetic_order": "antiferromagnetic"}, "notes_on_the_results": {"notes": ["By Löwdin's projections, I4's p orbital along the axis of Vzz holds 1.67 electrons, and the two across it 1.87 each on average; I6's p orbital along the axis of Vzz holds 1.67 electrons, and the two across it 1.87 each on average; I8's p orbital along the axis of Vzz holds 1.67 electrons, and the two across it 1.87 each on average. These counts move charge from anions to cations, so they compare only between sites with like neighbours, and to about 0.03 electron. In our tests such counts followed large changes of a gradient, but not always those of about 10%.", "The remaining notes are on the crystal's structure and ground state.", "The crystal's relaxation began in space group P-3 with 12 atoms in the primitive cell, and didn't keep that symmetry.", "The electrons with a U may settle in several states, and this is the lowest that a search found in this cell.", "The ground state's band edges weren't searched for again with spin–orbit coupling, so its gap with that may be too wide."]}, "run_times": {"this_property": ["r²SCAN+U+rVV10 single point with electric field gradients (24 atoms, 40 k-points, spin-polarised): 4.7 min on 16 vCPUs (Intel Xeon).", "r²SCAN+U+rVV10 single point (24 atoms, 40 k-points, spin-polarised): 6.8 min on 16 vCPUs (Intel Xeon).", "Together these used 3.1 vCPU-hours."]}}